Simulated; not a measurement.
{"formula": "ZrAuB", "space_group": "Cmcm", "property": "Mössbauer parameters", "of": {"nucleus": "197Au"}, "method": {"name": "r²SCAN", "program": "dft", "known_error": "Those of linear gold(I) were 11 to 38% too small, and those of square-planar gold(III) up to 1.9 mm/s off, most of all where the measured one is near zero."}, "notes": ["Spin–orbit coupling is left out, which can move the gradients at and beside Au. In our tests it moved some heavy elements' by next to nothing, and Bi's in Bi₂Se₃ by over half.", "The line was fitted to shifts from −1.47 to +2.45 mm/s, so one outside that range may be further off."], "structure": {"cell": {"a": 3.607, "b": 14.801, "c": 3.242}, "sites": [["Zr", "4c", 0, 0.0901, 0.25], ["Au", "4c", 0, 0.3006, 0.25], ["B", "4c", 0, 0.4727, 0.25]], "relaxed_in": "r²SCAN", "starting_structure": "a calculated one from the Alexandria database"}, "values": {"sites": {"Au": {"isomer_shift_mm_per_s": null, "quadrupole_splitting_mm_per_s": -0.97, "Vzz_1e21_V_per_m2": -9.0, "asymmetry": 0.29, "Vzz_axis": "along b (towards a neighbouring B)"}}}, "ground_state": {"method": "r²SCAN", "program": "dft", "energy_above_hull_meV_per_atom": 75, "magnetic_order": "none"}, "notes_on_the_results": {"notes": ["The parameters are for atoms at rest. Velocities are for the γ ray of 77.3 keV. The splitting has the sign of eQVzz, for the ground level's tabulated quadrupole moment Q of +547 mb (Stone, IAEA, INDC(NDS)-0833, 2021).", "At Au the isomer shift comes out as +3.22 mm/s.", "By Löwdin's projections in the DFT code, Au's d orbitals hold 9.58 electrons, and dxy + dx²−y² − (dxz + dyz)/2 − dz² is +0.05, with z along the axis of Vzz. These counts move charge from anions to cations, so they compare only between sites with like neighbours, and to about 0.03 electron. A positive imbalance makes Vzz more positive, but uneven p orbitals, which aren't counted, often outweigh it.", "The isomer shift is against a source in Pt, from the density at the nucleus by a straight line that is fitted to the measured shifts of 12 sites. It misses those by nearly a fifth of their range, so the shift isn't given as a value."]}, "run_times": {"this_property": ["r²SCAN single point with electric field gradients (6 atoms, 4,608 k-points): 54 s on 4 vCPUs (Intel Xeon).", "r²SCAN single point with electric field gradients on a coarser k-mesh as a check (6 atoms, 2,016 k-points): 22 s on 4 vCPUs (Intel Xeon).", "r²SCAN single point (6 atoms, 1,024 k-points): 26 s on 4 vCPUs (AMD EPYC).", "Together these used 6.8 vCPU-minutes."]}}